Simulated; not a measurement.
{"formula": "HfZrGe2O8", "space_group": "I-4m2", "property": "large polarons", "method": {"name": "r²SCAN, by Fröhlich's model and Feynman's solution of it, from the band masses, the Born charges and the vibrations at Γ", "program": "dft", "known_error": "In our tests on six simple semiconductors and halides, the electrons' coupling lay within 20% of the value that follows from measurements in five (listed by Devreese, arXiv:cond-mat/0004497) and was half of it in CuCl (whose measured phonon we took from memory), and holes, edges of d or f bands and compounds of Pb, Bi or Po weren't tested."}, "notes": ["Spin–orbit coupling is left out. Where an edge is made of the levels of Hf, other than s levels, it can change that carrier's mass severalfold, and the other values change with the mass.", "Masses are in electron masses, at the polar phonons' energy from each band edge, and α is the Fröhlich coupling. The model leaves out short-range forces, which can trap a carrier whatever its α.", "Here k is in the reciprocal vectors of the cell that is given.", "The remaining notes are on the crystal's structure and ground state.", "The gap in r²SCAN is typically 20 to 30% too narrow, by our tests."], "structure": {"cell": {"a": 6.692, "c": 6.266}, "sites": [["Hf", "2a", 0, 0, 0], ["Zr", "2c", 0, 0.5, 0.25], ["Ge", "2b", 0, 0, 0.5], ["Ge", "2d", 0, 0.5, 0.75], ["O", "8i", 0.1867, 0, 0.6937], ["O", "8i", 0.3117, 0, 0.0579]], "relaxed_in": "r²SCAN", "starting_structure": "a calculated one from the Alexandria database"}, "values": {"electron_frohlich_coupling": 1.82, "electron_polaron_binding_meV": 135, "electron_polaron_mass_m_e": 0.78, "hole_frohlich_coupling": 4.32, "hole_polaron_binding_meV": 332, "hole_polaron_mass_m_e": null, "mean_longitudinal_polar_phonon_meV": 72}, "ground_state": {"method": "r²SCAN", "program": "dft", "energy_above_hull_meV_per_atom": 21, "magnetic_order": "none"}, "notes_on_the_results": {"notes": ["ε∞ is 4.08 and ε₀ is 14.1, and 1/ε∞ − 1/ε₀, as a mean over directions, is 0.174. The longitudinal polar modes that screen most lie between 44 and 110 meV.", "Electrons, at Γ: the conductivity mass is 0.55, and α uses ⟨√m⟩² = 0.56. Summed over the polar modes, α is 1.82, and with a mean phonon of 72 meV the length √(ħ/2mω) is 9.7 Å. The polaron is bound by 135 meV, and its mass is 0.78.", "Holes, at Γ: the conductivity mass is 2.7, and α uses ⟨√m⟩² = 3.2. Summed over the polar modes, α is 4.32, and with a mean phonon of 72 meV the length √(ħ/2mω) is 4.0 Å. The polaron is bound by 332 meV, and its mass is 16. With the band's anisotropy, the coupling is taken to add to the polaron's mass as α = 5.72 would in a round band. By direction and band, the masses run from about 1.7 to 11 or more, so one mass stands for them only roughly. The polaron's mass counts as no value, since at so strong a coupling it rises steeply with any error in α, and the carrier may trap itself. Another valley at the zone-boundary point k = (0.5, 0, 0.5), 0.06 eV further from the gap, is left out."]}, "run_times": {"this_property": ["r²SCAN DFPT Γ-point phonons, permittivity and Born charges with their ground state (12 atoms, 4×4×4 k-mesh, further k-points of its own for the field's response): 21 s on 16 vCPUs (AMD EPYC).", "r²SCAN single point with band energies, 4 runs (12 atoms, 4×4×4 k-mesh): from 6 s (bands at 5 k-points) to 23 s (bands at 49 k-points) on 4 vCPUs, summing to 47 s.", "Together these used 8.7 vCPU-minutes."]}}